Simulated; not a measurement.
{"material": "amorphous Ga₁₂Se₅₃S₃₅", "family": "infrared chalcogenide glasses", "design": {"base": "Se", "second": "S", "second_percent": 35, "third": "Ga", "third_percent": 12, "fourth": null, "fourth_percent": 0}, "nominal_atomic_percent": {"Ga": 12.0, "S": 35.0, "Se": 53.0}, "method": "One cell of this glass. A learned potential (a NEP) made a melt of about 100 atoms at 1400 K. The DFT code then cooled it on r²SCAN+rVV10's own forces, from 1200 to 300 K at 14 K/ps under 0.3 GPa, at Γ, with large-core PAW datasets, a cutoff of 300 eV, a smearing of 0.15 eV, steps of 7 fs and a loose convergence of the electrons. It then relaxed the atoms and the volume at 0 K, with its usual datasets. One cell's values scatter about the glass's. The load was chosen to bring six trial glasses near their measured densities when a learned potential cooled them. So fast a quench leaves more disorder than a real glass has, and the composition may really crystallise or unmix. The DFT code calculated the cells in r²SCAN+rVV10 at Γ, without spin. A cell counts as relaxed if no force is over 0.15 eV/Å. A learned potential proposes how the ions follow a strain or a field, and directions in which it slides are pinned. That can leave one cell's modulus a fifth too high. The moduli are Voigt's averages, an upper bound. Neighbours are counted within 0.4 Å of the sum of their covalent radii but not across four-membered rings, and their means are over the atoms. The mean bond length averages each kind of bond's median. The formation energy is from the elements' crystals, in the same build and at the same cutoff but on their own k-meshes, with no correction. The electrons' responses are plain r²SCAN's. ε∞ and the Born charges are by perturbation theory, on a shifted 2×2×2 mesh. The spectrum is the DFT code's, of independent electrons on a 2×2×2 mesh, with the empty bands raised by HSE06's shift. Tauc's line is fitted where α is 100,000 to 400,000 per cm. The index is at 1550 nm, from that spectrum alone. The index leaves out the defects' absorption, below the Tauc gap or under 0.25 eV in r²SCAN. From that cut up to the foot of the range of Tauc's fit, or to 0.2 eV above the cut if that is higher, ε₂ is capped by a curve of Tauc's form, (1 − cut/E)², which is scaled to meet the spectrum there, so that ε₂ falls to zero with no step. That shape is a choice. The cut, and the share of ε₂ that the cap keeps, are the whole glass's. A nearly gapless cell's index can be a fifth from the others'. The gap between a cell's HSE06 levels is left out where its gap at Γ in r²SCAN+rVV10 is under 0.25 eV, as such a cell may have a lower state with spin.", "check_against_measurements": "None of these values has been checked against measurements.", "atoms_in_the_cell": {"Ga": 12, "S": 35, "Se": 53}, "density_g_per_cm3": 3.555, "youngs_modulus_gpa": null, "mean_coordination": 2.34, "mean_bond_length_angstrom": 2.297, "formation_energy_ev_per_atom": -0.115, "refractive_index": 2.378, "tauc_gap_ev": 1.698, "bulk_modulus_gpa": null, "shear_modulus_gpa": null, "hse06_gap_between_levels_at_gamma_ev": null, "failures": ["It gave no response to a field. Its gap in r²SCAN is under 0.25 eV, at Γ or on a 2×2×2 mesh, which is too narrow for a response to a field."], "structure_relaxed_by_dft": {"cubic_cell_side_angstrom": 14.211, "positions_angstrom": {"Ga": [[1.461, 2.395, 1.6], [9.514, 13.959, 7.12], [1.391, 0.745, 13.114], [4.712, 1.817, 6.474], [7.386, 8.253, 4.464], [14.123, 0.11, 9.827], [10.867, 0.833, 10.412], [13.099, 2.99, 8.262], [2.099, 2.406, 8.494], [6.679, 0.44, 4.098], [7.725, 11.3, 6.217], [7.042, 1.317, 9.85]], "S": [[10.419, 4.829, 11.721], [8.383, 3.064, 7.488], [0.515, 8.827, 9.011], [1.059, 5.735, 7.756], [0.252, 1.143, 7.784], [11.031, 8.894, 3.211], [13.576, 9.917, 12.998], [12.784, 4.24, 6.38], [5.207, 6.361, 9.71], [1.624, 7.824, 0.007], [4.962, 3.194, 1.433], [4.198, 11.442, 2.272], [14.115, 8.911, 0.484], [6.811, 1.126, 12.111], [3.656, 1.0, 13.38], [12.183, 13.293, 9.907], [12.313, 5.549, 2.253], [12.908, 5.776, 0.272], [7.489, 3.467, 9.261], [7.096, 10.447, 4.284], [7.735, 2.486, 4.265], [11.143, 2.758, 9.281], [13.353, 6.051, 7.198], [0.466, 1.683, 11.311], [8.5, 2.162, 12.674], [1.427, 3.074, 3.725], [6.905, 10.364, 8.121], [6.481, 4.987, 13.532], [13.856, 5.907, 3.562], [12.492, 8.882, 4.687], [4.591, 5.342, 12.905], [4.7, 3.954, 3.267], [3.359, 1.085, 9.879], [13.589, 4.035, 13.687], [3.291, 3.429, 6.941]], "Se": [[8.278, 5.336, 2.842], [9.73, 6.108, 13.387], [0.513, 11.454, 2.725], [11.061, 0.119, 3.834], [4.555, 11.254, 10.767], [1.526, 12.334, 10.056], [3.779, 11.498, 5.668], [0.063, 0.634, 0.87], [7.598, 6.797, 12.767], [4.356, 0.48, 4.545], [12.02, 7.895, 11.092], [7.119, 12.185, 13.307], [8.549, 8.987, 8.526], [2.668, 4.876, 3.378], [7.716, 13.62, 2.239], [1.584, 4.015, 14.026], [1.675, 12.416, 12.558], [7.847, 7.494, 2.178], [0.086, 7.473, 10.743], [10.765, 6.245, 10.041], [2.349, 12.539, 1.709], [4.459, 4.601, 10.818], [3.788, 9.184, 11.593], [6.853, 11.511, 11.07], [7.947, 10.144, 14.162], [6.665, 3.394, 5.966], [14.079, 13.019, 4.332], [11.029, 11.824, 0.909], [0.069, 8.083, 3.683], [3.51, 7.78, 9.716], [10.24, 10.909, 2.938], [9.163, 7.371, 5.943], [8.865, 13.956, 9.437], [10.969, 1.201, 5.935], [10.223, 11.514, 6.571], [9.686, 5.443, 4.705], [5.072, 0.396, 8.551], [4.454, 7.898, 6.576], [7.256, 13.666, 6.294], [2.816, 9.349, 5.755], [9.502, 0.947, 2.261], [0.23, 11.92, 6.36], [10.388, 10.457, 8.7], [3.786, 1.163, 1.361], [5.36, 6.988, 4.623], [10.326, 0.907, 12.743], [13.714, 12.064, 13.404], [4.561, 9.936, 0.714], [10.21, 10.206, 13.606], [3.223, 8.122, 1.472], [2.305, 12.725, 7.074], [0.753, 4.251, 9.481], [13.933, 10.781, 9.542]]}}, "notes_on_the_results": {"why_null": "Values of hse06_gap_between_levels_at_gamma_ev that aren't known to be sound are left out. Values of youngs_modulus_gpa, bulk_modulus_gpa and shear_modulus_gpa that aren't known to be sound are left out."}, "run_times": ["melt and quench on a learned NEP in LAMMPS, and an anneal on PET-MAD-S 1.6, of which only 4 hot melts are used here, 6 runs (100 atoms): 1,373 to 1,753 s each on 4 vCPUs (AMD EPYC).", "r²SCAN+rVV10 dynamics in the DFT code, for one of a quench's four stages, 16 runs (100 atoms): 238 to 451 s each on one H100.", "r²SCAN+rVV10 relaxation, 4 runs (100 atoms): 344 to 388 s each on 8 vCPUs (Intel Xeon).", "r²SCAN optical spectrum and HSE06 levels in the DFT code, 4 runs (100 atoms): 153 to 205 s each on 16 vCPUs (AMD EPYC, Intel Xeon).", "r²SCAN+rVV10 elastic constants in the DFT code, with the ions' moves proposed by the learned potential PET-MAD-S 1.6, 4 runs (100 atoms): 183 to 320 s each on 16 vCPUs (AMD EPYC, Intel Xeon).", "r²SCAN response to a field in the DFT code, 2 runs (100 atoms): 18 to 24 s each on one H100.", "r²SCAN+rVV10 force constants in the DFT code, along moves proposed by the learned potential PET-MAD-S 1.6, 2 runs (100 atoms): 155 to 174 s each on 16 vCPUs (AMD EPYC)."]}